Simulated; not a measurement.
{"property": "capture of carriers at a defect's level", "host": "α-quartz SiO₂", "formula": "SiO2", "space_group": "P3_221", "defect": "Zr on a site of Si next to an interstitial F", "symbol": "Zr_Si–F_i", "level": "(+1/0)", "method": "Every value is calculated by DFT, and not measured, in our plane-wave PAW DFT code. Each is under its method's name: the screened hybrid HSE06; DD-r²SCAN, which is r²SCAN with a share of 1/ε∞ = 0.417 of unscreened exact exchange; the middle-range hybrid HISS; or plain r²SCAN, whose gap is too narrow. The cell has 144 sites, on r²SCAN's lattice, with one mean-value k-point and smooth cutoffs centred on 510 eV (HSE06 and HISS) and 570 eV (DD-r²SCAN and r²SCAN). Each charge's start came from a search of many sites, shapes and spins in r²SCAN and HSE06, on an earlier build. HSE06 relaxed those starts. To find two states that a downhill path joins, one charge's structure is then given the other charge and relaxed. Each method relaxed both states at those spins, and followed each along the line through the minima, with closed shells kept unpolarised. Lower electronic states were searched for at both minima's structures, and not at the other points. The points take a looser SCF tolerance than the default, which moved a test's energy by under 0.2 meV. Where the carrier leaves its orbital on the defect, the difference of the two curves is extended as a straight line. Levels have Kumagai and Oba's correction (Phys. Rev. B 89, 195205), and count from that method's own band edges. The ions beyond the cell are added, as a second vibration that a point charge displaces, to the relaxation energies, Huang–Rhys factors, light, barriers and cross-sections. Cross-sections follow Alkauskas, Yan and Van de Walle (Phys. Rev. B 90, 075202), on each method's anharmonic curves. All take HSE06's electron–phonon coupling with the bands within 26 meV of the edge, uncorrected for the cell's charge, and a point charge's Sommerfeld factor at HSE06's harmonic mean mass. That analysis is by our own code. There is no spin–orbit coupling, dispersion term, vibrational entropy or narrowing of the gap by vibrations.", "lab_check": {"result": "This kind missed most of the marks that were set before it was compared with measurements. Only its levels passed. The figures are HSE06's, mostly for Si, Ge and GaN, and no gate oxide or silicon nitride was checked.", "levels": "Passed in HSE06 and DD-r²SCAN, and missed in the other two. 55 of 57 were found, and missed by 0.13 eV on average (10% of the gap), and by up to 0.67. DD-r²SCAN's missed by 0.13, HISS's by 0.18 and r²SCAN's by 0.28. Differences within a host missed by 0.14 eV, which is 90% of their mean size, though those over 0.2 eV had the right sign in 93% of pairs. The only three in oxides (Ga₂O₃ and ZnO) were all about 0.4 eV too shallow (34 to 71% of their depth). HSE06's gaps of GaN and AlN are 8% too narrow, and the other hybrids' 5 to 16% too wide. Oxides' gaps may be further off.", "relaxation_energies": "Missed. 20 were too large by 0.17 eV on average (53% of the measured mean), as an offset and not a factor, and the other hybrids' were larger still. In GaN about 0.07 eV of that comes from how the measured ones are defined. Changes within a host were good to 28%, and those over 0.1 eV had the right sign in 96% of pairs. Ten phonon energies were 37% too low, largely as they leave out the ions beyond the cell.", "light": "Missed. All 16 energies were too low, by 0.45 eV on average (17%; DD-r²SCAN's missed by 12% and HISS's by 11%) and by up to 1.3 in ZnO, though changes over 0.2 eV within a host all had the right sign. Ten widths in GaN were within 11% on average, but their order was unreliable.", "cross_sections": "Missed badly. 30 of 44 got a value. The 16 that release under three times their relaxation energy were off by a median factor of 10, and by up to 10⁵. The other 14 were off by a median factor of about 6,000, and by up to 10¹⁰ or more, nearly all too low, as were all 7 at attractive centres.", "barriers": "Missed. The cross-sections' own had a value for only 11, which missed by 0.02 eV on average, or as much as their size. Of the 16 classical barriers on the curves, 8 were under 0.1 eV, and the rest were 0.12 to 2.3 eV. So a high barrier or a small cross-section here doesn't show that the real capture is slow."}, "known_error": "A random sample, of 69 levels of 25 defects, was repeated in HSE06 in a cell about twice as large, at one k-point. In gaps over 2 eV the levels moved by 0.3% of the gap on average, the relaxation energies by 1.5% of their mean and the barriers by 5% of theirs. In narrower gaps those were 1.3%, 7% and 27%, the last mostly in a few cases. Cross-sections typically moved under twofold, but at worst by over 10⁵ (in Ge). By the later, fuller set of those repeats, about one in nine distances between the minima, and one in seven Huang–Rhys factors, moved by 10% or more. Searching 26 crossings in all coordinates changed their barriers by about 20% of their mean, and lowered 5 by over 0.1 eV. In a small cell, VASP's HSE06 repeated 172 sums of the two relaxation energies to 0.3% of their mean in the wider gaps, and to 0.5% in the narrower. In one more it ended in another electronic state, and was 55% higher. A barrier that rests on an extended curve is rough. Searching 61 defects again, with three times the random moves, found a lower state at 7 of their 183 stable charges (4%).", "definitions": "Q is the mass-weighted distance along the straight line from the higher charge's minimum (x = 0) to the lower's (x = 1). A charge's relaxation energy is its energy at the other's structure above its own minimum. Its phonon energy is from the cell's curvature along Q about that minimum, and its Huang–Rhys factor counts the phonons in its relaxation. A barrier on the curves is the least classical energy at which the two states meet, with the carrier at its band's edge. Tunnelling or a crossing off the line can make a real activation energy far lower, and a repulsive centre's field adds to it. Marcus's is (released − λ)²/4λ, for the mean relaxation energy λ, where the two are within twofold. A capture is inverted if it releases more than the final charge's relaxation energy. Light's energies are vertical ones, between the level and that band's edge. They're given where they lie in the gap and both charges keep the carrier on the defect, and don't show that it glows. A width is at half height, for a Gaussian. It takes one vibration along the line for all those in the cell, and so is narrower than they would give wherever soft and stiff ones both take part. A cross-section is for direct capture by many phonons alone, into one final structure, and is the coefficient over √(3kT/m), with the density-of-states mass. It leaves out capture through excited or hydrogen-like states, other vibrations, Auger capture and light, so a real one can be far larger. The carrier is taken to be in its band, though many oxides trap holes by themselves. A host's atom between the sites, with an empty site beside it, has sometimes just swung aside by about 1 Å, with its bonds whole. A small v is a vacancy.", "notes_with_values_in_HSE06_unless_they_name_another_method": ["Some of these results are doubtful; see the notes after them."], "band_gap_eV": {"HSE06": 7.82, "DD-r²SCAN": 10.58, "HISS": 8.97, "r²SCAN": 6.61}, "level_above_valence_band_eV": {"HSE06": 0.33, "DD-r²SCAN": 1.63, "HISS": 0.81, "r²SCAN": -0.65}, "distance_between_the_minima_u½Å": {"HSE06": 4.4, "DD-r²SCAN": 4.81, "HISS": 4.76, "r²SCAN": 4.31}, "longest_move_of_an_atom_Å": {"HSE06": 0.52, "DD-r²SCAN": 0.61, "HISS": 0.59, "r²SCAN": 0.42}, "part_of_each_relaxation_energy_from_ions_beyond_the_cell_eV": 0.33, "states": [{"charge": 1, "net_spin_μB": 0, "structure_in_HSE06": "One Zr lies on a 4-fold site of Si, with 4 O at 1.88 to 2.20 Å and 1 F at 2.27 Å. One F lies between the sites, with 1 O at 1.44 Å and 1 Zr at 2.27 Å. Those two atoms are 2.27 Å apart.", "relaxation_is_a_rough_one_from_an_extended_curve_in": "HSE06 and HISS", "relaxation_energy_eV": {"HSE06": 1.92, "DD-r²SCAN": 2.97, "HISS": 2.76, "r²SCAN": 0.56}, "phonon_energy_meV": {"HSE06": 48, "DD-r²SCAN": 52, "HISS": 51, "r²SCAN": 35}, "Huang_Rhys_factor": {"HSE06": 36.0, "DD-r²SCAN": 53.0, "HISS": 50.0, "r²SCAN": 9.3}}, {"charge": 0, "net_spin_μB": 1, "structure_in_HSE06": "One Zr lies on a 4-fold site of Si, with 4 O at 1.91 to 2.16 Å and 1 F at 2.07 Å. One F lies between the sites, with 4 O at 2.04 to 2.62 Å, 1 Zr at 2.07 Å and 1 Si at 2.31 Å. Those two atoms are 2.07 Å apart.", "relaxation_energy_eV": {"HSE06": 4.55, "DD-r²SCAN": 5.2, "HISS": 5.11, "r²SCAN": 3.65}, "phonon_energy_meV": {"HSE06": 32, "DD-r²SCAN": 32, "HISS": 32, "r²SCAN": 30}, "Huang_Rhys_factor": {"HSE06": 130.0, "DD-r²SCAN": 160.0, "HISS": 150.0, "r²SCAN": 110.0}}], "electron_capture": {"reaction": "Zr_Si–F_i(+1) + e⁻ → Zr_Si–F_i(0)", "centre": "attractive", "energy_released_eV": {"HSE06": 7.49, "DD-r²SCAN": 8.95, "HISS": 8.16, "r²SCAN": 7.26}, "barrier_rests_on_an_extended_curve_in": "HSE06, DD-r²SCAN, HISS and r²SCAN", "barrier_on_the_curves_eV": {"HISS": "0.4 to 0.8, by where the extension begins", "r²SCAN": "0.7 to 1.7, by where the extension begins"}, "Marcus's_barrier_eV": {"DD-r²SCAN": 1.45, "HISS": 1.13}, "emitted_light_eV": {"HSE06": 2.94, "DD-r²SCAN": 3.74, "HISS": 3.05, "r²SCAN": 3.61}, "its_width_at_0_K_eV": {"HSE06": 1.33, "DD-r²SCAN": 1.41, "HISS": 1.39, "r²SCAN": 1.21}, "doubts_on_the_cross_section": "An attractive centre often captures much faster through its hydrogen-like states.", "direct_multiphonon_cross_section_at_300_K_cm²": {"HSE06": 6.1e-19, "DD-r²SCAN": 8.8e-21}, "its_range_among_the_hybrids_in_decades": 1.8, "in_HSE06": {"coupling_eV_per_u½Å": 0.034, "coupling_taken_at": "Zr_Si–F_i(+1)", "Sommerfeld_factor_at_300_K": 25.0, "coefficient_at_300_K_cm³_per_s": 1e-11, "cross_section_cm²": {"150 K": 2.4e-19, "450 K": 2.2e-18}, "its_activation_energy_near_300_K_eV": 0.07}}, "hole_capture": {"reaction": "Zr_Si–F_i(0) + h⁺ → Zr_Si–F_i(+1)", "centre": "neutral", "energy_released_eV": {"HSE06": 0.33, "DD-r²SCAN": 1.63, "HISS": 0.81, "r²SCAN": -0.65}, "Marcus's_barrier_eV": {"DD-r²SCAN": 0.37, "HISS": 0.62}, "absorbed_light_that_frees_the_carrier_eV": {"HSE06": 4.88, "DD-r²SCAN": 6.84, "HISS": 5.92, "r²SCAN": 3.0}, "direct_multiphonon_cross_section_at_300_K_cm²": {"HSE06": "under 1e-24", "DD-r²SCAN": 7.8e-20, "HISS": 1.1e-24, "r²SCAN": "under 1e-24"}, "in_HSE06": {"coupling_eV_per_u½Å": 0.0093, "coupling_taken_at": "Zr_Si–F_i(+1)", "Sommerfeld_factor_at_300_K": 1.0}}, "agreement_between_methods": {"the_level_lies": {"in the gap's lower half": "HSE06, DD-r²SCAN and HISS", "outside the gap": "r²SCAN"}, "the_lower_barrier_on_the_curves_is": {"the electron's": "HSE06", "the hole's": "DD-r²SCAN"}, "the_electron's_capture_is": {"inverted": "HSE06, DD-r²SCAN, HISS and r²SCAN"}, "the_hole's_capture_is": {"not inverted": "HSE06, DD-r²SCAN, HISS and r²SCAN"}, "range_of_λ_among_the_hybrids_as_percent_of_its_mean": 23}, "atoms_in_HSE06": {"orbital_that_takes_the_carrier": "By Löwdin's projections at x = 0.4 and one k-point, which can make like atoms differ, it has 55% on O1 (mostly p), 34% on F1 (mostly p) and 5% on O5 (mostly p), and 1% on the half of the atoms that is furthest from the defect.", "bonds_and_near_distances_that_change_most_Å_from_+1_to_0": ["O1–F1 1.443 → 2.040", "Zr1–F1 2.266 → 2.070", "Si1–O1 1.766 → 1.671", "O1–Zr1 2.196 → 2.155", "O2–Zr1 1.878 → 1.915", "O3–Zr1 1.888 → 1.923"], "columns": "atom | place at x = 0, in Å from the defect's middle | move to x = 1, in Å | moments at x = 0 and 1, in μB | Bader charges likewise", "nearest_atoms": ["Zr1 | -1.10 -0.21 -0.13 | 0.16 0.04 0.02 | 0.00 0.00 | 2.69 2.73", "F1 | 1.10 0.21 0.13 | -0.09 0.24 -0.04 | 0.00 0.22 | -0.25 -0.66", "O1 | 0.86 -0.60 -1.04 | -0.20 -0.41 -0.26 | 0.00 0.70 | -0.61 -0.98", "O2 | -1.88 -1.77 0.58 | 0.13 0.01 0.02 | 0.00 0.00 | -1.45 -1.49", "O3 | -2.19 0.42 -1.54 | 0.05 -0.01 0.04 | 0.00 0.00 | -1.45 -1.49", "O4 | -1.18 1.11 1.23 | -0.04 0.04 0.04 | 0.00 0.00 | -1.45 -1.48", "Si1 | 1.78 0.28 -2.26 | -0.19 -0.17 0.14 | 0.00 0.02 | 3.33 3.34", "O5 | 1.58 -0.87 -3.33 | 0.08 0.11 -0.15 | 0.00 0.04 | -1.65 -1.65"]}, "curves_in_HSE06": {"columns": "x | Q in u½Å | the cell's energy in eV above its own minimum, of Zr_Si–F_i(+1) | of Zr_Si–F_i(0). Brackets mark a point that the curve leaves out, as one charge's electrons are changing their state there or before it, and a dash one that wasn't obtained.", "points": ["-0.56 | -2.48 | 2.633 | –", "-0.44 | -1.92 | 1.432 | –", "-0.30 | -1.34 | 0.629 | (7.487)", "-0.19 | -0.83 | 0.222 | 6.560", "0.00 | 0.00 | 0.000 | 4.219", "0.20 | 0.88 | 0.173 | 2.372", "0.40 | 1.76 | 0.557 | 1.176", "0.60 | 2.64 | 0.954 | 0.466", "0.80 | 3.52 | 1.239 | 0.105", "1.00 | 4.40 | (1.434) | 0.000", "1.23 | 5.39 | (1.630) | 0.112", "1.53 | 6.72 | (2.004) | 0.571", "1.85 | 8.11 | (2.698) | 1.410", "2.15 | 9.46 | – | 2.632"]}, "host_crystal": {"primitive_cell_Å": ["4.9192 0.0000 0.0000", "-2.4596 4.2602 0.0000", "0.0000 0.0000 5.4160"], "supercell_matrix": [[-2, 1, 0], [-2, -3, 0], [2, 1, 2]], "nearest_image_Å": 13, "means_over_directions_in_r²SCAN": {"optical_permittivity": 2.4, "static_permittivity": 4.5, "mean_longitudinal_optical_phonon_meV": 124}, "masses_of_one_band_and_valley_in_HSE06": {"electron": {"density_of_states": 0.49, "harmonic_mean": 0.49}, "hole": {"density_of_states": 4.2, "harmonic_mean": 3.0}}}, "notes_on_the_results": {"notes_with_values_in_HSE06_unless_they_name_another_method": ["This Zr_Si–F_i(+1) lies 0.58 eV above the lowest that was found at that charge, and so is metastable. The level between the two charges' lowest states is at 0.90 eV from the valence band's edge.", "The search for starts, in HSE06 or r²SCAN, met a state well under its own lowest Zr_Si–F_i(+1), at this charge or another, in which the host had rearranged further or another defect had formed. That state wasn't taken as a start.", "At the other charge's structure Zr_Si–F_i(+1) has a lower electronic state than the one whose values are given: by 1.48 eV in DD-r²SCAN (net spin 0 μB) and 0.51 eV in r²SCAN (net spin 2 μB).", "In DD-r²SCAN an atom moves by over 0.6 Å, so one straight vibration describes the change only roughly.", "In r²SCAN the level lies outside the gap, so one of the two charges would give up its carrier to a band.", "In r²SCAN the relaxation energy of Zr_Si–F_i(+1) is from a calculated point that the curves leave out, where the carrier has partly spread. The extended curve passes above it, at 1.46 eV, since the spreading lowers that point and the extension can overshoot.", "A level that involves a strongly relaxed state can depend on the cell. "]}, "run_times": ["HSE06 relaxation and search for lower electronic states in our DFT code, 4 runs (145 atoms): 18 to 42 s each on one H100.", "HSE06 in our DFT code: both charges' relaxations, the points of both curves, and the searches for lower electronic states (145 atoms): 155 s on one H100.", "HSE06 relaxation of the perfect supercell, and band edges in the primitive cell, in our DFT code (144 atoms): 15 s on one H200.", "HSE06 electron–phonon couplings with the band edges in our DFT code (145 atoms): 54 s on one H100.", "DD-r²SCAN in our DFT code: both charges' relaxations, the points of both curves, and the searches for lower electronic states (145 atoms): 343 s on one H100.", "DD-r²SCAN relaxation of the perfect supercell, and band edges in the primitive cell, in our DFT code (144 atoms): 16 s on one H200.", "HISS in our DFT code: both charges' relaxations, the points of both curves, and the searches for lower electronic states (145 atoms): 351 s on one H100.", "HISS relaxation of the perfect supercell, and band edges in the primitive cell, in our DFT code (144 atoms): 24 s on one H200.", "r²SCAN in our DFT code: both charges' relaxations, the points of both curves, and the searches for lower electronic states (145 atoms): 623 s on 32 vCPUs (AMD EPYC 9755).", "r²SCAN relaxation of the perfect supercell, and band edges in the primitive cell, in our DFT code (144 atoms): 10 s on 32 vCPUs (AMD EPYC)."]}